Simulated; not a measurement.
{"film": "amorphous In–Ga–Zn oxide (In:Ga:Zn = 1:2:1)", "defect": "none", "method": "Plane-wave PAW DFT in VASP 6.6.1, with the potentials In_d, Ga_d_GW, Zn, O and H, at 450 eV, in a periodic amorphous cell of about 72 metal atoms, made self-consistent at the one k-point (¼, ¼, ¼). Each run begins with a rough one in PBEsol, which in a charged cell gives a BRMIX warning, as it starts from neutral atoms. Every run is a single point at a structure that r²SCAN relaxed in our DFT code, in a cell that a learned potential had quenched. The O K edge is the absorption of X-rays by one O's 1s electron, in the dipole approximation, as the mean of three polarisations. The cell is made self-consistent, without spin, with a whole 1s electron or half of one taken from that O and from the cell, in the meta-GGA r²SCAN or LAK. With that density held, the empty levels are found at four special k-points. A line's energy is its level, plus the cost in total energy of the whole hole in the same functional, plus one constant for each method, which puts crystalline ZnO's highest peak at 537.6 eV, the median of seven published spectra, which span 1.1 eV. Lines are Gaussians, 1 eV wide at half height, and there are no vibrations or excitations of a second electron. Everything is for 528 to 548 eV. The edge is where the cross-section first reaches 0.25 Mb, the mean energy is weighted by it, and a peak is a maximum that stands out by 3% of the highest. An initial-state shift is the depth of r²SCAN's 1s level with no hole, less the mean in the perfect cell. The O were drawn at random. In, Ga and Zn count as bonded to O within 2.65, 2.35 and 2.5 Å, and to H within 2.45, 2.2 and 2.25, and H to O within 1.3.", "film's_making": "The film is modelled by 8 cubic, periodic and stoichiometric cells of 171 atoms, with no surface and no hydrogen of their own. A learned potential cooled each from a melt, at 10 K/ps from 1,900 to 700 K, at no pressure. r²SCAN relaxed the cells to zero pressure, though a cube keeps a shear stress of about 1 GPa, and aged them: it put a vacancy (neutral, and +2) or a proton at each O, or a hydride beside each metal atom, relaxed, undid that and relaxed again, and kept any form that was over 0.04 eV lower with no O–O or metal–metal bond. A wider search can still find lower ones. A sputtered or ALD film isn't made so, and its structure may differ.", "known_errors": "At three sites in r²SCAN with a whole hole, a 3×3×3 mesh in place of the four k-points changed the cross-section by 1% on average, and moved the edge and peaks by at most 0.1 eV, though a faint peak can come or go. No larger cell was tried, and no second code has repeated a spectrum.", "lab_check": "Six measured peaks of crystalline β-Ga₂O₃, In₂O₃ and Mg(OH)₂ were compared with our nearest ones. On the scale that we had fixed beforehand, from the highest peaks of ZnO and MgO, r²SCAN's with a whole hole were 1.0 eV off on average, or 30% of the peaks' spacing, which misses our bar of 15%. That matched different peaks of MgO, so after seeing the spectra we set the scale here on ZnO alone. On it the miss is 0.5 eV (15%) with a whole hole in either functional, which is no fresh test. Half a hole does as well on the oxides, but gives no separate first peak in the hydroxide. The heights weren't checked, and we found no measured spectrum of a film like these or of a defect.", "series": "O K edges: perfect cells of amorphous In–Ga–Zn oxide (In:Ga:Zn = 1:2:1)", "cell": {"name": "cell 2", "atoms": "In18 Ga36 Zn18 O99", "side_Å": 12.88, "film's_density_g/cm³": 5.66}, "atoms": [{"O": "atom 168", "neighbours_(and_how_many_O_each_metal_has)": "Ga at 1.85 Å (4 O), Ga at 1.97 Å (5 O), In at 2.10 Å (5 O)", "initial-state_shift_in_r²SCAN_eV": 0.19, "cross-section_in_Mb_at_every_0.5_eV_from_528_eV": {"r²SCAN, whole hole": "0.00 0.00 0.00 0.00 0.00 0.00 0.01 0.04 0.12 0.25 0.52 0.84 0.88 0.80 0.83 0.89 1.04 1.12 1.09 0.97 0.80 0.73 0.69 0.65 0.65 0.59 0.51 0.45 0.39 0.33 0.31 0.30 0.25 0.22 0.23 0.24 0.25 0.28 0.31 0.33 0.37"}, "peaks_in_eV_(and_Mb)": {"r²SCAN, whole hole": "533.8 (0.90), 536.5 (1.12)", "r²SCAN, half a hole": "537.0 (1.26)", "LAK, whole hole": "533.8 (0.86), 536.5 (1.06)"}, "edge_eV": {"r²SCAN, whole hole": 532.5, "r²SCAN, half a hole": 532.42, "LAK, whole hole": 532.5}, "mean_energy_eV": {"r²SCAN, whole hole": 538.42, "r²SCAN, half a hole": 538.82, "LAK, whole hole": 538.42}}, {"O": "atom 74", "neighbours_(and_how_many_O_each_metal_has)": "Ga at 1.89 Å (4 O), Zn at 1.97 Å (4 O), Zn at 2.06 Å (4 O), In at 2.15 Å (5 O)", "initial-state_shift_in_r²SCAN_eV": 0.66, "cross-section_in_Mb_at_every_0.5_eV_from_528_eV": {"r²SCAN, whole hole": "0.00 0.00 0.00 0.00 0.00 0.00 0.01 0.05 0.13 0.27 0.45 0.69 0.99 1.09 1.02 0.91 0.77 0.74 0.86 1.01 1.04 0.94 0.87 0.75 0.59 0.50 0.48 0.45 0.39 0.34 0.33 0.31 0.29 0.29 0.29 0.28 0.29 0.29 0.28 0.29 0.32"}, "peaks_in_eV_(and_Mb)": {"r²SCAN, whole hole": "534.4 (1.09), 537.8 (1.05)", "r²SCAN, half a hole": "535.1 (1.01), 538.7 (1.28)", "LAK, whole hole": "534.4 (1.04), 537.7 (0.98)"}, "edge_eV": {"r²SCAN, whole hole": 532.45, "r²SCAN, half a hole": 532.31, "LAK, whole hole": 532.39}, "mean_energy_eV": {"r²SCAN, whole hole": 538.48, "r²SCAN, half a hole": 538.82, "LAK, whole hole": 538.44}}, {"O": "atom 144", "neighbours_(and_how_many_O_each_metal_has)": "Ga at 1.85 Å (5 O), Zn at 1.91 Å (4 O), In at 2.13 Å (7 O)", "initial-state_shift_in_r²SCAN_eV": -0.68, "cross-section_in_Mb_at_every_0.5_eV_from_528_eV": {"r²SCAN, whole hole": "0.00 0.00 0.00 0.00 0.00 0.02 0.07 0.17 0.28 0.42 0.70 1.12 1.16 0.79 0.57 0.52 0.50 0.51 0.52 0.56 0.69 0.80 0.76 0.68 0.65 0.62 0.56 0.57 0.60 0.56 0.54 0.52 0.47 0.43 0.40 0.37 0.38 0.43 0.47 0.44 0.39"}, "peaks_in_eV_(and_Mb)": {"r²SCAN, whole hole": "533.8 (1.22), 538.6 (0.80), 541.9 (0.60), 547.0 (0.47)", "r²SCAN, half a hole": "533.8 (1.16), 538.4 (0.89), 542.2 (0.75), 546.8 (0.55)", "LAK, whole hole": "533.7 (1.20), 538.6 (0.77), 547.0 (0.46)"}, "edge_eV": {"r²SCAN, whole hole": 531.87, "r²SCAN, half a hole": 531.99, "LAK, whole hole": 531.81}, "mean_energy_eV": {"r²SCAN, whole hole": 539.07, "r²SCAN, half a hole": 539.31, "LAK, whole hole": 539.04}}, {"O": "atom 156", "neighbours_(and_how_many_O_each_metal_has)": "Zn at 1.96 Å (4 O), In at 2.10 Å (5 O), Ga at 2.14 Å (5 O), In at 2.16 Å (6 O)", "initial-state_shift_in_r²SCAN_eV": 0.01, "cross-section_in_Mb_at_every_0.5_eV_from_528_eV": {"r²SCAN, whole hole": "0.00 0.00 0.00 0.00 0.00 0.01 0.03 0.11 0.26 0.43 0.67 0.86 0.86 0.91 0.99 0.93 0.82 0.75 0.71 0.69 0.74 0.85 0.87 0.76 0.62 0.55 0.50 0.42 0.38 0.35 0.34 0.32 0.30 0.31 0.30 0.30 0.28 0.25 0.28 0.33 0.33"}, "peaks_in_eV_(and_Mb)": {"r²SCAN, whole hole": "535.0 (0.99), 538.8 (0.88)", "r²SCAN, half a hole": "534.9 (1.04), 538.9 (1.05)", "LAK, whole hole": "534.8 (0.99), 538.8 (0.82)"}, "edge_eV": {"r²SCAN, whole hole": 531.97, "r²SCAN, half a hole": 531.89, "LAK, whole hole": 531.93}, "mean_energy_eV": {"r²SCAN, whole hole": 538.36, "r²SCAN, half a hole": 538.64, "LAK, whole hole": 538.34}}, {"O": "atom 167", "neighbours_(and_how_many_O_each_metal_has)": "Ga at 1.83 Å (4 O), Zn at 1.89 Å (4 O), In at 2.05 Å (5 O)", "initial-state_shift_in_r²SCAN_eV": -0.06, "cross-section_in_Mb_at_every_0.5_eV_from_528_eV": {"r²SCAN, whole hole": "0.00 0.00 0.00 0.00 0.00 0.01 0.04 0.13 0.32 0.50 0.47 0.47 0.60 0.77 0.94 0.99 0.95 0.82 0.79 0.89 0.86 0.76 0.72 0.69 0.60 0.51 0.47 0.45 0.41 0.37 0.35 0.36 0.37 0.36 0.36 0.35 0.35 0.39 0.46 0.49 0.45"}, "peaks_in_eV_(and_Mb)": {"r²SCAN, whole hole": "532.6 (0.51), 535.5 (0.99), 537.6 (0.90), 547.4 (0.49)", "r²SCAN, half a hole": "532.5 (0.51), 535.9 (0.99), 537.5 (1.05), 547.3 (0.55)", "LAK, whole hole": "532.4 (0.47), 535.4 (0.97), 537.6 (0.89), 547.4 (0.48)"}, "edge_eV": {"r²SCAN, whole hole": 531.85, "r²SCAN, half a hole": 531.69, "LAK, whole hole": 531.72}, "mean_energy_eV": {"r²SCAN, whole hole": 538.89, "r²SCAN, half a hole": 539.2, "LAK, whole hole": 538.86}}, {"O": "atom 159", "neighbours_(and_how_many_O_each_metal_has)": "Ga at 1.91 Å (4 O), Zn at 1.97 Å (5 O), Zn at 2.05 Å (4 O), Zn at 2.10 Å (4 O)", "initial-state_shift_in_r²SCAN_eV": 0.33, "cross-section_in_Mb_at_every_0.5_eV_from_528_eV": {"r²SCAN, whole hole": "0.00 0.00 0.00 0.00 0.00 0.00 0.00 0.02 0.08 0.22 0.46 0.82 1.08 1.15 1.16 1.00 0.88 0.88 0.90 0.97 1.00 0.92 0.78 0.61 0.52 0.40 0.30 0.28 0.28 0.28 0.32 0.36 0.40 0.43 0.44 0.42 0.38 0.37 0.34 0.33 0.32"}, "peaks_in_eV_(and_Mb)": {"r²SCAN, whole hole": "534.8 (1.17), 537.8 (1.01), 545.0 (0.44)", "r²SCAN, half a hole": "534.8 (1.14), 538.3 (1.34), 544.7 (0.53)", "LAK, whole hole": "534.8 (1.13), 537.7 (0.95), 545.1 (0.43)"}, "edge_eV": {"r²SCAN, whole hole": 532.57, "r²SCAN, half a hole": 532.59, "LAK, whole hole": 532.5}, "mean_energy_eV": {"r²SCAN, whole hole": 538.58, "r²SCAN, half a hole": 538.94, "LAK, whole hole": 538.54}}, {"O": "atom 155", "neighbours_(and_how_many_O_each_metal_has)": "Ga at 1.86 Å (5 O), In at 2.08 Å (5 O), In at 2.08 Å (5 O)", "initial-state_shift_in_r²SCAN_eV": -0.28, "cross-section_in_Mb_at_every_0.5_eV_from_528_eV": {"r²SCAN, whole hole": "0.00 0.00 0.00 0.00 0.02 0.10 0.23 0.46 0.77 0.74 0.51 0.41 0.48 0.57 0.60 0.64 0.59 0.53 0.63 0.74 0.76 0.72 0.70 0.70 0.68 0.60 0.55 0.55 0.56 0.52 0.46 0.40 0.38 0.38 0.39 0.39 0.41 0.42 0.41 0.39 0.40"}, "peaks_in_eV_(and_Mb)": {"r²SCAN, whole hole": "532.2 (0.81), 535.5 (0.64), 537.8 (0.76), 546.5 (0.42)", "r²SCAN, half a hole": "532.2 (0.90), 537.9 (0.83), 539.5 (0.82), 545.8 (0.48)", "LAK, whole hole": "532.1 (0.76), 535.5 (0.64), 537.7 (0.72), 541.9 (0.55), 546.4 (0.42)"}, "edge_eV": {"r²SCAN, whole hole": 531.08, "r²SCAN, half a hole": 530.89, "LAK, whole hole": 531.01}, "mean_energy_eV": {"r²SCAN, whole hole": 538.84, "r²SCAN, half a hole": 538.97, "LAK, whole hole": 538.82}}, {"O": "atom 75", "neighbours_(and_how_many_O_each_metal_has)": "Ga at 1.85 Å (4 O), Ga at 1.96 Å (5 O), Zn at 2.08 Å (5 O), In at 2.19 Å (5 O)", "initial-state_shift_in_r²SCAN_eV": 0.23, "cross-section_in_Mb_at_every_0.5_eV_from_528_eV": {"r²SCAN, whole hole": "0.00 0.00 0.00 0.00 0.00 0.00 0.00 0.02 0.07 0.19 0.40 0.67 0.83 0.94 1.08 1.07 0.95 0.80 0.75 0.82 0.78 0.68 0.62 0.59 0.61 0.69 0.72 0.68 0.66 0.63 0.53 0.44 0.38 0.36 0.37 0.34 0.30 0.28 0.30 0.33 0.33"}, "peaks_in_eV_(and_Mb)": {"r²SCAN, whole hole": "535.2 (1.10), 537.6 (0.83), 540.9 (0.72)", "r²SCAN, half a hole": "535.5 (1.06), 537.3 (0.99), 541.9 (0.90)", "LAK, whole hole": "535.2 (1.11), 537.4 (0.78), 541.1 (0.69)"}, "edge_eV": {"r²SCAN, whole hole": 532.66, "r²SCAN, half a hole": 532.59, "LAK, whole hole": 532.6}, "mean_energy_eV": {"r²SCAN, whole hole": 538.97, "r²SCAN, half a hole": 539.36, "LAK, whole hole": 538.96}}], "mean_spectrum_of_those_atoms": {"cross-section_in_Mb_at_every_0.5_eV_from_528_eV": {"r²SCAN, whole hole": "0.00 0.00 0.00 0.00 0.00 0.02 0.05 0.12 0.25 0.38 0.52 0.73 0.86 0.88 0.90 0.87 0.81 0.77 0.78 0.83 0.83 0.80 0.75 0.68 0.61 0.56 0.51 0.48 0.46 0.42 0.40 0.38 0.36 0.35 0.35 0.34 0.33 0.34 0.36 0.37 0.36", "r²SCAN, half a hole": "0.00 0.00 0.00 0.00 0.01 0.03 0.08 0.16 0.29 0.40 0.50 0.64 0.74 0.83 0.88 0.90 0.90 0.87 0.89 0.95 1.00 1.01 0.96 0.88 0.79 0.73 0.68 0.64 0.60 0.56 0.51 0.47 0.43 0.42 0.41 0.39 0.38 0.40 0.42 0.42 0.41", "LAK, whole hole": "0.00 0.00 0.00 0.00 0.00 0.02 0.06 0.15 0.27 0.37 0.52 0.73 0.84 0.86 0.88 0.85 0.78 0.74 0.76 0.80 0.79 0.76 0.72 0.65 0.59 0.54 0.50 0.47 0.45 0.41 0.39 0.37 0.35 0.34 0.34 0.33 0.33 0.33 0.35 0.36 0.36"}, "peaks_in_eV_(and_Mb)": {"r²SCAN, whole hole": "535.0 (0.90), 537.7 (0.84)", "r²SCAN, half a hole": "535.7 (0.91), 538.3 (1.01)", "LAK, whole hole": "535.0 (0.88), 537.6 (0.80)"}, "edge_eV": {"r²SCAN, whole hole": 531.99, "r²SCAN, half a hole": 531.85, "LAK, whole hole": 531.92}, "mean_energy_eV": {"r²SCAN, whole hole": 538.7, "r²SCAN, half a hole": 539.01, "LAK, whole hole": 538.68}}, "run_times": ["r²SCAN ground state, with core levels and field gradients, in VASP (171 atoms): 745 s on 16 vCPUs (AMD EPYC).", "r²SCAN single point with a core hole, and its absorption at that density, in VASP, 8 runs (171 atoms): 1,853 to 3,973 s each on 16 vCPUs (AMD EPYC, Intel Xeon).", "r²SCAN single point with half a core hole, and its absorption at that density, in VASP, 8 runs (171 atoms): 1,550 to 2,536 s each on 16 vCPUs (AMD EPYC, Intel Xeon).", "LAK single point with a core hole, and its absorption at that density, in VASP, 8 runs (171 atoms): 1,996 to 3,469 s each on 16 vCPUs (AMD EPYC, Intel Xeon).", "LAK ground state, with core levels and field gradients, in VASP (171 atoms): 517 s on 16 vCPUs (AMD EPYC)."]}